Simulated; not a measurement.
{"formula": "Sc12Co5In", "space_group": "Immm", "property": "magnetic ground state among collinear orders", "method": {"name": "r²SCAN", "program": "dft", "known_error": "On metals of V to Ni other than oxides and halides in our tests, it told rightly whether a magnet has a net moment or is an antiferromagnet in 82 of 96, made strong magnets' net moments 14% too large on average, and gave moments to 13 of 22 that have no magnetic order. Its competing phases and elements may have used any of our builds. Put on one zero, their energies agreed within 0.13 meV per atom in nine of ten, but about one magnetic run in fifty ended in another state."}, "notes": ["The moments are spins alone, and a site's is that within a sphere whose radius is about 0.4 of its atom's shortest bond.", "A label such as Sc1 counts that element's sites, in the structure's order.", "The polarisation is averaged over about 0.1 eV, and is negative since it favours the spin of the negative moments.", "Moments that are too large can reverse the polarisation's sign, as they do in iron.", "r²SCAN puts the magnetic metals Cr, Fe and Co too low in energy beside many of their compounds, so one that has been made can seem unstable, most of all where that element is among its competing phases.", "In our tests r²SCAN made most magnetic metals' net moments too large, a few by over half. A weak moment can be several times too large, and even a large one may not be real."], "caution": "Some of these results are doubtful; see the notes after them.", "values": {"magnetic_order": "ferrimagnetic", "kind_of_order_is_decided_in_this_method": false, "net_moment_μB_per_formula_unit": 0.02, "magnetisation_T": 0.001, "site_moments_μB": {"Sc1": 0.1, "Sc2": 0.16, "Sc3": 0.11, "Co1": -1.34, "Co2": -0.76, "Co3": -0.31}, "spin_polarisation_at_fermi_level_percent": -28, "list_of_orders": [{"order": "parallel spins on Co1 and Co2", "energy_meV_per_magnetic_atom": 0}, {"order": "spins opposed in none of the Co2–Co2 pairs at 2.24 Å, all of the Co1–Co3 pairs at 4.48 Å and all of the Co1–Co2 pairs at 6.44 Å", "energy_meV_per_magnetic_atom": 0.9}, {"order": "spins opposed in none of the Co2–Co2 pairs at 2.24 Å and half of the Co1–Co2 pairs at 6.44 Å (0.7 to 1.3 μB on only 3/5 of the Co)", "energy_meV_per_magnetic_atom": 3.2}]}, "structure": {"cell": {"a": 8.735, "b": 8.701, "c": 9.234}, "sites": [["Sc", "8l", 0, 0.3012, 0.3125], ["Sc", "8m", 0.1981, 0, 0.2209], ["Sc", "8n", 0.1854, 0.2809, 0], ["Co", "2a", 0, 0, 0], ["Co", "4e", 0.3718, 0, 0], ["Co", "4j", 0.5, 0, 0.3833], ["In", "2c", 0.5, 0.5, 0]], "relaxed_in": "r²SCAN", "starting_structure": "a calculated one from the Alexandria database"}, "ground_state": {"method": "r²SCAN", "program": "dft", "energy_above_hull_meV_per_atom": 6}, "notes_on_the_results": {"notes": ["By their coarse meshes of k-points, the list's energies can be several meV off.", "The magnetic order is undecided, since the lowest states are too close to rank with confidence. The values are for one of them. The sites' moments are largely cancelled by an opposed spin that is spread over the other atoms and between them.", "This is the lowest state found from 12 collinear starts. The list's distances and energies, per magnetic atom, are from rougher runs with fewer k-points, on the structure relaxed from parallel spins. With the full k-points, and relaxed only where that promised a gain, the best other state whose large spins aren't parallel lies 0.1 meV per magnetic atom higher. The list leaves out further states, from +11.6 up. The atoms that count as magnetic here are 3/5 of the Co."]}}